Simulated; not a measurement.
{"formula": "Cu2Nb8O21", "space_group": "C2/m", "property": "surface energy and band edges", "of": {"face": "(1 1 0)", "terminations": ["O, with O at 0.14 Å and Nb2O at 0.28 Å beneath it as cut", "O, with O at 0.62 Å and CuNb at 0.86 Å beneath it as cut"]}, "method": {"name": "r²SCAN on a slab, with HSE06 for the band edges that are marked so", "program": "dft", "known_error": "In our tests on ten faces, ionisation energies were on average 0.4 eV off in HSE06 and 0.8 in r²SCAN, and up to 1.1 and 1.7 too low (MgO), and seven faces' affinities 0.3 and 0.4 eV off on average, and up to 0.9 and 1.2; the surface energy is untested."}, "notes": ["The cut breaks 14.4 Nb–O (2.02 to 2.10 Å) and 3.2 Cu–O (2.08 Å) bonds per nm², besides 3.2 Cu–O (2.91 Å) contacts, for the two new faces together.", "The slab's two sides differ, so its energy and stress are their means, and any pair of numbers is in the order of the terminations.", "The slab is bare and stoichiometric. A learned potential (PET-OMat) chose its cut and starting positions, from which r²SCAN relaxed it, with its middle held. A reconstruction may have been missed.", "The remaining notes are on the crystal's structure and ground state.", "r²SCAN binds monovalent Cu in oxides too weakly against divalent Cu and the metal, by about 0.1 eV for each Cu atom in our test against measurement. So it makes Cu₂O unstable against CuO and Cu, though the real one is stable.", "r²SCAN puts Cu's and Ag's filled d levels too high, so such a compound's gap is typically 0.8 to 1.5 eV too narrow, and can close."], "caution": "Some of these results are doubtful; see the notes after them.", "structure": {"cell": {"a": 10.575, "b": 6.433, "c": 10.192, "beta": 100.25}, "sites": [["Cu", "4g", 0, 0.2497, 0], ["Nb", "4i", 0.0015, 0, 0.6857], ["Nb", "4i", 0.2445, 0, 0.9353], ["Nb", "4i", 0.3008, 0, 0.2725], ["Nb", "4i", 0.3797, 0, 0.666], ["O", "2c", 0, 0, 0.5], ["O", "4i", 0.0508, 0, 0.8899], ["O", "4i", 0.2028, 0, 0.7248], ["O", "4i", 0.3368, 0, 0.4898], ["O", "4i", 0.4119, 0, 0.8909], ["O", "8j", 0.046, 0.3144, 0.688], ["O", "8j", 0.1579, 0.1838, 0.3129], ["O", "8j", 0.2297, 0.3197, 0.8927]], "relaxed_in": "r²SCAN", "starting_structure": "a measured one from the Crystallography Open Database", "slab": {"atoms": 93, "thickness_A": 16.4, "surface_cell": {"a": 6.19, "b": 10.19, "gamma": 98.7}}}, "values": {"mean_surface_energy_J_per_m2": 0.81, "ionisation_energy_eV": [5.25, 5.59], "electron_affinity_eV": [4.21, 4.55], "ionisation_energy_hse06_eV": [6.05, 6.5], "electron_affinity_hse06_eV": [3.93, 4.39], "mean_tensile_surface_stress_averaged_over_directions_N_per_m": 1.1, "outer_atoms_move_out_from_slab_middle_A": [{"O": 0.66}, {"O": -0.02}]}, "ground_state": {"method": "r²SCAN", "program": "dft", "energy_above_hull_meV_per_atom": 12, "magnetic_order": "none"}, "notes_on_the_results": {"notes": ["Relaxing forms new Cu–O bonds of 1.90 Å in place of severed ones.", "It moves Cu atoms by up to 2.5 Å, so the values are of a face that has rearranged, and may no longer end as it was cut.", "The surface energy isn't converged with thickness: a thinner slab gives 0.91 J/m²."]}, "run_times": {"this_property": ["The learned potential PET-OMat, first guess at the structure, which DFT may not use (31 atoms): 12 s on 4 vCPUs (AMD EPYC).", "The learned potential PET-OMat, screening and relaxations of candidate slabs, 4 runs (at most 128 atoms): from 4.2 min (1 face) to 17 min (13 faces) on 16 vCPUs (AMD EPYC), summing to 36 min.", "r²SCAN single point, 18 runs: from 14 s (31 atoms, 105 k-points) to 18 min (93 atoms, 81 k-points, cell with vacuum) on 16 vCPUs, summing to 45 min.", "r²SCAN single point, 4 runs (31 atoms): from 19 s (32 k-points) to 25 s (40 k-points) on 4 vCPUs (AMD EPYC), summing to 89 s.", "r²SCAN relaxation in a fixed cell, 6 runs (cell with vacuum): from 18 s (62 atoms, 6 k-points, 7 steps) to 3.2 min (186 atoms, 4 k-points, 8 steps) on 16 vCPUs, summing to 8.1 min.", "r²SCAN single point with band energies, 4 runs: from 10 s (31 atoms, 50 k-points, bands at 1 k-point) to 2.9 min (186 atoms, 4 k-points, bands at 14 k-points, cell with vacuum) on 16 vCPUs (AMD EPYC), summing to 6.1 min.", "r²SCAN single point with band energies (31 atoms, 24 k-points, bands at 1 k-point): 16 s on 4 vCPUs (AMD EPYC).", "HSE06 single point with band energies (31 atoms, 50 k-points, bands at 7 k-points): 89 s on 16 vCPUs (AMD EPYC).", "HSE06 single point (124 atoms, 4 k-points, cell with vacuum): 28 min on 32 vCPUs (AMD EPYC).", "HSE06 single point, 2 runs (62 atoms, 6 k-points, cell with vacuum): 33 to 88 min each on 16 vCPUs (AMD EPYC).", "Together these used 73 vCPU-hours.", "These runs were for 5 cuts of its faces together."]}}